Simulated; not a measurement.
{"title": "Diffusion of Zr through RuAl, by Al vacancies", "series": ["Guests in RuAl, on the Al site", "Zr in intermetallic compounds, on a host atom's site"], "method": "Plane-wave PAW DFT in our DFT code, in a neutral periodic cell of the ideal crystal, of fixed size, at 0 K, with no zero-point energy or spin–orbit coupling. The learned potentials PET-MAD-S 1.6 and PET-OMat-S 1.0 proposed starting structures, and give none of the values. r²SCAN relaxed them with quicker settings: a 2×2×2 k-mesh, a smearing of 0.2 eV, coarser grids, larger cores for a host's late metals, and plane waves that fade out around 390 eV. r²SCAN's energies are single points at those structures, on a 5×5×5 mesh (interpolated from a coarser one) with that cutoff at 450 eV and a search for lower electronic and magnetic states, and are extrapolated from a smearing of 0.1 eV to none. PBEsol, RPBE and optB86b-vdW gave single points on the coarse mesh, with spin only where r²SCAN has moments and with those structures stretched to each one's own lattice, and take r²SCAN's correction for the mesh. As a second code, VASP repeated r²SCAN's single points on the coarse mesh, at 600 eV and with its own PAW datasets, and takes the same correction. It's left out where its run seems to have lost the guest's moment, or didn't converge.", "search": "As the barrier was high, each potential led a search of its own. In the one that is kept, the potential found 10 forms and tried 49 paths between them. Over both, r²SCAN made 30 relaxations, screened the saddles that could matter by single points, and made 6 climbing-image elastic bands, from bent starts. No saddle's vibrations were calculated. The search allows one vacancy, within 5.4 Å of the guest, and at most one host atom on a wrong site, so it leaves out clusters of vacancies. This is diffusion through the perfect lattice, while in a real film grain boundaries are often much faster.", "definitions": "The migration barrier is the highest saddle of the lowest path found on which the guest can travel without end, over the defect's lowest form. The pair has to travel as a whole, so the vacancy must also get round the guest, or leave it and come back. A binding energy is positive where the two attract. The activation energies are the highest saddle over the lone guest on its site, with and without the cost of making the vacancy, and hold at low temperature while few guests are paired. But where a vacancy costs less than the binding energy, most guests on these sites are paired in equilibrium, so the one with equilibrium vacancies counts from the pair, and equals the migration barrier. Clusters aren't allowed for. A guest that prefers another sort of site has to pay that difference too. A removed host atom goes to a reservoir at either of two limits. Each is where the host meets that pure element (hexagonal close-packed Ru; face-centred cubic Al) or, if that comes first, where the other element's vacancies cost nothing. Each method has its own limits, which are named as in r²SCAN. These are outer bounds, which ignore antisites, the host's other compounds and any that the guest would form. A relaxation volume is by how much the defect would swell a free crystal, and directions are on the conventional cell's three axes.", "known_errors": "Against measurements, the main method's activation energies with equilibrium vacancies, taken at a pure element's chemical potential or midway between the two and not at these records' narrower limits, were 51% off on average (2.25 eV, and at worst 101% too high, for Mo in MoSi₂) for 10 cases in TiC, ZrC, NbC, NiAl, MoSi₂, TiSi₂, CoSi₂ and TiN, and 9 were too high. That misses our mark for the values. The other functionals erred alike. The cell's size and the search's limits explain a part. The rest, which wasn't tested, is probably that real samples are off stoichiometry, and diffuse by clusters of defects or along boundaries. So diffusion in a real film may be many decades faster. The barrier wasn't checked apart from the other terms. In tests, a final mesh 1.6 times as dense moved 9 barriers by 0.01 eV on average (0.4% of their size, and 0.03 eV at most), and 21 vacancies' formation energies by 0.03 eV on average (1.4% of their size, and 0.13 eV at most). Cells of twice the size moved 14 barriers by 0.09 eV on average (3.0% of their size, and 0.39 eV at most), and 12 vacancies' formation energies by 0.07 eV on average (2.3% of their size, and 0.29 eV at most). VASP in our DFT code's place moved 7 barriers by 0.01 eV on average (0.3% of their size, and 0.02 eV at most), and 4 vacancies' formation energies by 0.01 eV on average (0.3% of their size, and 0.02 eV at most). The search can miss a lower path or form. Of 53 routes that a test searched again, twice as hard and with other potentials, 4 ended with a saddle or a resting form over 0.1 eV lower, and 2 with one that much higher, by up to 23% of the barrier. Binding energies are less sure in proportion. The denser mesh moved 7 of them by 0.03 eV on average (9% of their size, and 0.06 eV at most), and the larger cells moved 10 by 0.04 eV (10%, and 0.14 eV at most).", "doubts": ["Some of these results are doubtful; see the notes after them."], "host": {"name": "RuAl", "structure": "CsCl type", "space_group": "Pm-3m (221)", "r²SCAN lattice constants, Å": [2.983, 2.983, 2.983], "r²SCAN bulk modulus, GPa": 220, "supercell": "108 sites, at least 12.66 Å from their images", "formation energy, eV per atom": {"r²SCAN": -0.71, "PBEsol": -0.63, "RPBE": -0.63, "optB86b-vdW": -0.63, "r²SCAN in VASP": -0.72}, "r²SCAN mean Bader charges, e": {"Ru": -2.12, "Al": 2.12}, "r²SCAN chemical potentials, in eV from the pure elements'": {"Ru-rich": {"Ru": 0.0, "Al": -1.42}, "Al-rich": {"Ru": -1.42, "Al": 0.0}}}, "values": {"migration barrier, eV": {"r²SCAN": 3.48, "PBEsol": 3.31, "RPBE": 3.0, "optB86b-vdW": 3.07, "r²SCAN in VASP": 3.37}, "vacancy's formation energy, eV": {"against pure Al": {"r²SCAN": 3.77, "PBEsol": 3.79, "RPBE": 3.54, "optB86b-vdW": 3.7, "r²SCAN in VASP": 3.86}, "Ru-rich": {"r²SCAN": 2.35, "PBEsol": 2.54, "RPBE": 2.27, "optB86b-vdW": 2.45, "r²SCAN in VASP": 2.43}, "Al-rich": {"r²SCAN": 3.77, "PBEsol": 3.79, "RPBE": 3.54, "optB86b-vdW": 3.7, "r²SCAN in VASP": 3.86}}, "activation energy with equilibrium vacancies, eV": {"Ru-rich": {"r²SCAN": 5.65, "PBEsol": 5.71, "RPBE": 5.15, "optB86b-vdW": 5.4, "r²SCAN in VASP": 5.68}, "Al-rich": {"r²SCAN": 7.07, "PBEsol": 6.97, "RPBE": 6.41, "optB86b-vdW": 6.66, "r²SCAN in VASP": 7.11}}, "the lone vacancy": "It rebuilds itself, which gains 0.94 eV in r²SCAN with the quicker settings. Empty or shared site: Ru. An atom of Ru stands on a site of Al.", "binding energy of the lowest pair, eV": {"r²SCAN": 0.18, "PBEsol": 0.14, "RPBE": 0.12, "optB86b-vdW": 0.11, "r²SCAN in VASP": 0.13}, "activation energy at a fixed concentration of vacancies, eV": {"r²SCAN": 3.3, "PBEsol": 3.17, "RPBE": 2.87, "optB86b-vdW": 2.96, "r²SCAN in VASP": 3.25}, "the path's highest hop that moves the guest": {"in which": "the guest moves 2.78 Å", "its top over the lowest pair, eV": {"r²SCAN": 3.34, "PBEsol": 3.17, "RPBE": 2.9, "optB86b-vdW": 3.04, "r²SCAN in VASP": 3.2}}, "directions": "That barrier is for travel in all three dimensions.", "agreement": "r²SCAN, PBEsol, RPBE and optB86b-vdW put the migration barrier from 3.00 to 3.48 eV, a spread of 14% of r²SCAN's value."}, "rates": {"about": "Each is log₁₀ of a rate in s⁻¹, as ν exp(−E/kT) with that functional's energy. ν is 6.8 THz, the frequency in a sine-shaped well of the limiting hop's r²SCAN height, length and mass. That leaves out the entropy and the number of equivalent hops, which can add two or more decades, and an error of 0.1 eV is 0.75 decades at 400 °C.", "one pair's passages over the highest saddle": {"100 °C": {"r²SCAN": -34.2, "PBEsol": -31.9, "RPBE": -27.6, "optB86b-vdW": -28.6}, "400 °C": {"r²SCAN": -13.2, "PBEsol": -12.0, "RPBE": -9.6, "optB86b-vdW": -10.2}, "800 °C": {"r²SCAN": -3.5, "PBEsol": -2.7, "RPBE": -1.2, "optB86b-vdW": -1.6}}}, "the lowest form, in r²SCAN": {"form": "The guest is on a site of Al, 0.11 Å from its centre. Empty or shared site: Ru (2.5 Å from the guest). An atom of Ru (3.0 Å from the guest) stands on a site of Al.", "guest's nearest atoms' distances, Å": {"Ru": [2.63, 2.63, 2.63, 2.67, 2.67, 2.68, 2.73, 2.96], "Al": [2.98, 2.98, 3.04, 3.06, 3.06]}, "guest's Bader charge, e": 1.57, "guest's Bader volume, Å³": 12.2, "guest's moment, μB": -0.01, "relaxation volume, Å³": 7.1, "atoms around the guest (x y z from it, Å)": "Ru 1.47 1.59 -1.48; Ru -1.60 -1.49 -1.46; Ru 1.46 -1.49 1.61; Ru 1.47 1.56 1.59; Ru -1.59 1.56 -1.47; Ru -1.58 -1.48 1.59; Ru -1.58 1.56 1.58; Ru 0.02 -2.96 -0.02; Al 2.98 0.08 0.09; Al -0.09 0.08 -2.98; Al -0.07 3.04 0.07; Al -3.06 0.06 0.07; Al -0.07 0.06 3.06"}, "the highest saddle, in r²SCAN": {"on a hop in which": "an atom of Al moves 3.1 Å", "that atom's nearest atoms' distances, Å": {"Ru": [2.33, 2.33, 2.33, 2.33]}, "guest's nearest atoms' distances, Å": {"Ru": [2.65, 2.65, 2.68, 2.68, 2.69, 2.69, 2.69, 2.69], "Al": [3.0, 3.0, 3.04, 3.04, 3.05, 3.28]}, "guest's Bader charge, e": 1.58, "guest's Bader volume, Å³": 11.6, "guest's moment, μB": 0.0, "relaxation volume, Å³": 9.7, "atoms around the guest (x y z from it, Å)": "Ru -1.54 1.51 1.54; Ru -1.54 1.51 -1.54; Ru -1.33 -1.58 1.71; Ru -1.32 -1.58 -1.71; Ru 1.59 1.55 1.52; Ru 1.59 1.55 -1.52; Ru 1.59 -1.52 1.55; Ru 1.59 -1.52 -1.55; Al 0.04 3.00 0.00; Al 0.11 -2.99 0.00; Al 0.10 0.06 3.04; Al 0.10 0.06 -3.04; Al 3.05 0.00 0.00; Al -2.91 -1.51 0.00"}, "path": {"about": "Energies here are r²SCAN's with the quicker settings, over form A, which is the lowest with the final ones. These hops can be repeated without end, and each round advances the guest by 1.72 Å along [1 -1 1] on average.", "forms": {"A": {"energy, eV": 0.0, "form": "The guest is on a site of Al, 0.11 Å from its centre. Empty or shared site: Ru (2.5 Å from the guest). An atom of Ru (3.0 Å from the guest) stands on a site of Al."}, "B": {"energy, eV": 1.08, "form": "The guest is on a site of Al, 0.1 Å from its centre. Empty site: Al (2.9 Å from the guest)."}, "C": {"energy, eV": 0.94, "form": "The guest is on a site of Al, 0.04 Å from its centre. Empty site: Al (4.2 Å from the guest)."}}, "hops": [{"from": "A", "to": "B", "in which": "an atom of Ru moves 2.5 Å", "top, eV": 2.02}, {"from": "B", "to": "C", "in which": "an atom of Al moves 3.1 Å", "top, eV": 3.43}, {"from": "C", "to": "B", "in which": "an atom of Al moves 3.1 Å", "top, eV": 3.43}, {"from": "B", "to": "B", "in which": "the guest moves 2.78 Å", "top, eV": 3.29}, {"from": "B", "to": "A", "in which": "an atom of Ru moves 2.5 Å", "top, eV": 2.02}]}, "notes_on_the_results": {"doubts": ["The final run for the lowest pair fell 0.14 eV into another electronic or magnetic state, and the atoms weren't relaxed again.", "A host atom's hop limits the path, and atoms can take wrong sites well under its top. Cycles with two host atoms on wrong sites weren't tried, so the barrier is an upper bound.", "The final run for the lone vacancy fell 0.07 eV into another electronic or magnetic state, and the atoms weren't relaxed again."]}, "run_times": ["r²SCAN relaxation of the perfect supercell, in our DFT code (108 atoms): 33 s on 16 vCPUs (AMD EPYC).", "r²SCAN single points at the full cutoff, on the fine mesh with a search for lower electronic states, and on the coarse mesh, in our DFT code, 6 runs (107 to 108 atoms): 963 to 3,178 s each on 16 vCPUs (AMD EPYC, Intel Xeon).", "single points in PBEsol, RPBE, optB86b-vdW, in our DFT code, 3 runs (107 to 108 atoms): 70 to 1,050 s each on 8 vCPUs (AMD EPYC).", "relaxations of a reference crystal or molecule in each functional, in our DFT code, 8 runs (1 to 2 atoms): 5 to 15 s each on 8 vCPUs (AMD EPYC).", "a search for forms and paths with the learned potential PET-MAD-S 1.6, which only proposes structures (107 atoms): 674 s on 8 vCPUs (Intel Xeon).", "a stretch of the search for the lowest path, which is many r²SCAN relaxations and elastic bands, in our DFT code, 2 runs (107 atoms): 1,035 to 1,615 s each on 16 vCPUs (Intel Xeon).", "a search for forms and paths with the learned potential PET-OMat-S 1.0, which only proposes structures (107 atoms): 732 s on 8 vCPUs (Intel Xeon).", "r²SCAN single points at the full cutoff, on the fine mesh with a search for lower electronic states, and on the coarse mesh, in our DFT code, 2 runs (107 atoms): 47 to 49 s each on one H100.", "single points in PBEsol, RPBE, optB86b-vdW, in our DFT code (107 atoms): 85 s on one H100.", "a search for single sites' forms with the learned potential PET-MAD-S 1.6, which only proposes structures, 2 runs (107 to 108 atoms): 83 to 123 s each on 4 vCPUs (AMD EPYC, Intel Xeon).", "r²SCAN relaxations of one site, in our DFT code, 2 runs (107 to 108 atoms): 65 to 67 s each on 8 vCPUs (AMD EPYC)."]}